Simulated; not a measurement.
{"step": "RuO4* → RuO3* + O*", "covered_by": "NH*, 8 in the cell, or 7.9 a nm²", "face": "Ru(0001)", "about": "Part of a network of reactions for the thermal atomic layer deposition of Ru on itself. The slab was cut from the crystal at rev-vdW-DF2's lattice (a = 2.711, c = 4.276 Å), and is 6.4 Å thick, with its lowest 50% of atoms held. In rev-vdW-DF2's tests of this slab with Cl, CO and an adatom, a finer k-mesh than the energies' moved an energy of adsorption by up to 0.01 eV (0.5%), a wider cell (where the site was the same) by 0.01 eV (0.6%), and more held layers by 0.07 eV (3.3%), where the percentages are of those energies' mean size.", "method": "Plane-wave PAW DFT in our DFT code. rev-vdW-DF2 made the structures and vibrations, from starts that learned potentials proposed, and r²SCAN+rVV10, optB88-vdW and RPBE are single points on those structures. optB88-vdW is close kin to rev-vdW-DF2, so their agreement shows little. RPBE has no dispersion, so it binds large fragments too weakly, to the slab and to each other. A star marks what is adsorbed. Energies are electronic, with no zero-point energy unless they say so. PET-MAD ran with D3 dispersion. The slab is Ru64, with its lowest 32 atoms held, in a cell of 1.02 nm² by 22.5 Å, with a dipole correction. Its k-mesh is 2×2 shifted for structures and 3×3 shifted for energies, which are extrapolated from a Gaussian smearing of 0.2 eV. Each energy had a search for lower electronic states. rev-vdW-DF2's also tested for a magnet, and the other methods have spin only where it found one. In a bond or a structure the slab's atoms are marked (s) and the layer's (l), and z is from the slab's highest atom under the layer alone. Atoms count as bonded within 1.22 times the sum of their covalent radii plus 0.1 Å, and hollows of different stacking aren't told apart. Wavenumbers are with the slab held still, so by the reduced mass the stretch of a bond to one of its atoms is too low, by up to about half where that atom is much the lighter. The layer is held still too, so the stretch of a heavy atom's bond to one of its light atoms can be several times too low. The layer's copies are spectators, and whatever the equation names is added to them. Every structure has that same count, which stay whole on the slab but are arranged anew, and its energy is taken against the layer alone, as its own search arranged it, which needn't be the lowest way. What is added can squeeze the spectators into the rest of a small cell, which can cost more than on a wide face at this coverage. Only a metal atom that is added, bare or in a complex, may bond to spectators, and not if one of its ligands is their like. Any other bond to one counts as another species, and so as another step. Whether such a layer would form, or last at a process's temperature, isn't tested here. Each reactant and product is at its lowest found, in a cell of its own with the whole layer. But RuO4* was sought by landing the free molecule, so a lower form may lie behind a barrier. A path may pass through such a form, and the values still count from the given one.", "the_layer_alone_in_rev-vdW-DF2": {"copies_by_their_bonds": {"N to 3 Ru": 8}}, "search": "The learned potential PET-MAD began 18 scans and 40 guesses with the bonds half made, tried tops in 64 further arrangements of the spectators, and refined the lowest. DFT tried 3 of its lowest paths, and a lower one may exist. Moves between sites, of the spectators too, are taken to be faster than the step.", "known_errors": ["Against 15 barriers of small molecules on Ru, Rh, Ir and NiAl, derived from measurements (three are those of functionals that match molecular beams, one of them RPBE), the mean absolute error was 0.41 eV (46% of the mean size) in rev-vdW-DF2, 0.50 (55%) in r²SCAN+rVV10, 0.35 (39%) in optB88-vdW and 0.16 (18%) in RPBE. On average rev-vdW-DF2 put the 7 from the gas 0.56 eV (77%) too low, the 5 splittings on the surface 0.29 eV (31%) too low and the 3 recombinations 0.28 eV (22%) too high. In rev-vdW-DF2, 29 differences between them of over 0.2 eV (0.87 on average) were 58% off, and 86% had the right sign. So rev-vdW-DF2 missed our pass mark (0.2 eV and 25%, with differences under 50% off and 85% right in sign). RPBE met it. Trends between faces are barely tested. No measured case had a halogen, a precursor or a large ligand, or was on Mo or a silicide.", "In all 26 whole reactions that were checked against tabulated enthalpies (of metal halides, carbonyls and RuO₄), all four methods put the way from the gaseous precursor to the film too far uphill, by a mean 1.6 to 1.9 eV a molecule (47% to 57% of the mean size). Their spread doesn't show this error, and how it's shared among the steps is unknown.", "That check is of clean faces. Among spectators only two values were checked, water's binding among O on Ru and CO's barrier to burning among O on Rh (with 0.44 of a layer, against the measured 0.5), and the mean absolute error was 0.18 eV (20% of the mean size) in rev-vdW-DF2, 0.33 (37%) in r²SCAN+rVV10, 0.18 (21%) in optB88-vdW and 0.27 (30%) in RPBE. These are too few for a pass.", "A lower arrangement may exist. A fragment that is no step's reactant has seldom had such a start.", "Of 161 random states and tops on covered faces, a search twice as long from another seed found one lower by over 0.1 eV for 29 (18%), by 1.12 eV at most, and only a higher one for 25. It found one for 1 of the 2 that had none.", "In 14 random cases with no spin in the narrower cells, VASP's r²SCAN+rVV10 gave the saddles' heights over their two ends within 0.008 eV of this program's on average (1.0% of their mean size), and 0.04 eV at worst."], "outcome": "The top is a saddle that was converged on DFT's forces, with a negative curvature along its mode. DFT relaxations from its two sides gave the structures before and after it. Those could stop at 0.05 eV/Å, so either may be a shelf and no true minimum.", "top_above_the_reactants_eV": {"covered": {"rev-vdW-DF2": 0.03, "r²SCAN+rVV10": 0.14, "optB88-vdW": -0.04, "RPBE": -0.31, "range": "0.45 eV, 346% of their mean size (0.18 eV without RPBE)"}, "clean": {"rev-vdW-DF2": 0.13, "r²SCAN+rVV10": 0.08, "optB88-vdW": 0.14, "RPBE": 0.22}}, "top_above_the_free_molecule_eV": {"covered": {"rev-vdW-DF2": -3.49, "r²SCAN+rVV10": -4.24, "optB88-vdW": -3.51, "RPBE": -1.39, "range": "2.85 eV, 90% of their mean size (0.75 eV without RPBE)", "signs": "agree"}, "clean": {"rev-vdW-DF2": -4.57, "r²SCAN+rVV10": -5.36, "optB88-vdW": -4.55, "RPBE": -2.63}}, "rise_of_the_top_from_the_clean_face_eV": {"rev-vdW-DF2": 1.09, "r²SCAN+rVV10": 1.12, "optB88-vdW": 1.04, "RPBE": 1.24, "range": "0.20 eV, 18% of their mean size (0.08 eV without RPBE)", "signs": "agree"}, "entrance": "PET-MAD pressed the molecule through the layer onto the slab and lifted it off in several ways, and DFT relaxed only the highest point of the lowest one or two, with the height of its centre held and springs that keep its bonds from stretching far, which can raise it. A point whose layer then moved by over 0.8 Å is passed over, so the easiest way in may be lower. It lay 4.4 Å from the slab, and at -1.02 eV against the free molecule in rev-vdW-DF2. So no clear barrier over the gas was seen, but the potential may hide one further in.", "rates": {"about": "By transition-state theory, at kT/h over the highest in free energy of the top and the two sides, with no tunnelling, diffusion or count of equivalent paths. Where two fragments meet, a constant is per site, and is to be multiplied by both coverages. The adsorbate's atoms vibrate harmonically on a rigid slab, with imaginary modes and those under 50 cm⁻¹ raised to that, which understates the entropy of what is loosely bound. They leave out the layer's own vibrations and the entropy of its arrangements. The products apart have no energy here, so no rise to them is counted.", "°C": [200, 300, 400], "forward": {"rev-vdW-DF2_zero_point_change_to_the_top_eV": -0.02, "rev-vdW-DF2_prefactor_over_the_top_at_300_°C_per_s": "1.8e+13", "log10_rate_constant_per_s": {"rev-vdW-DF2": [13.0, 13.1, 13.1], "r²SCAN+rVV10": [12.0, 12.2, 12.4], "optB88-vdW": [13.0, 13.1, 13.1], "RPBE": [13.0, 13.1, 13.1], "range": [1.0, 0.9, 0.7], "range_without_RPBE": [1.0, 0.9, 0.7]}}, "from_the_gas": {"about": "Of an ideal gas that is trapped at every collision, and then either leaves or takes this step, on 15 sites a nm². It assumes a free way to where the path begins, which may be a ready hole in the layer, so the real chance may be orders of magnitude lower.", "collisions_per_site_and_s_at_10_Pa": [6300.0, 5700.0, 5300.0], "log10_chance_per_collision_if_the_way_in_is_free": {"rev-vdW-DF2": [0.0, 0.0, 0.0], "r²SCAN+rVV10": [0.0, 0.0, 0.0], "optB88-vdW": [0.0, 0.0, 0.0], "RPBE": [0.0, 0.0, 0.0], "range": [0.0, 0.0, 0.0], "range_without_RPBE": [0.0, 0.0, 0.0]}}}, "in_rev-vdW-DF2": {"apart": {"RuO4*": "Ru to 3 Ru; O to 2 Ru (×2); O to 1 Ru (×2)"}, "along_the_path": {"before": {"eV_against_the_top_on_the_structures_mesh": -0.01, "parting_Ru1–O2_Å": 2.12, "bonded": "Ru to 3 Ru; O to 2 Ru (×2); O to 1 Ru"}, "top": {"eV_against_the_top_on_the_structures_mesh": 0.0, "parting_Ru1–O2_Å": 2.34, "bonded": "Ru to 3 Ru; O to 2 Ru (×2); O to 1 Ru"}, "after": {"eV_against_the_top_on_the_structures_mesh": -0.82, "parting_Ru1–O2_Å": 3.48, "bonded": "Ru to 3 Ru; O to 3 Ru; O to 2 Ru; O to 1 Ru"}}, "at_the_top": {"bonds_to_the_slab_Å": {"Ru1–Ru(s)": [2.6, 2.66, 2.75], "O2–Ru(s)": [1.96, 2.05], "O3–Ru(s)": [2.05, 2.06], "O5–Ru(s)": [2.0]}, "own_bonds_Å": {"Ru1–O2": 2.34, "Ru1–O3": 2.06, "Ru1–O4": 1.71, "Ru1–O5": 1.83}, "bader_charge_e": -1.9, "bader_charges_e": {"Ru1": 1.32, "O2": -0.83, "O3": -0.86, "O4": -0.71, "O5": -0.81}, "work_function_eV": {"the_layer_alone": 3.14, "with_it": 4.01}, "wavenumbers_cm-1": "51i 72 119 140 191 217 290 332 384 407 444 474 538 648 859", "to_the_nearest_spectators_Å": ["O3–N(l) 2.80", "O2–N(l) 2.84", "O5–N(l) 2.96"], "structure_Å": "Ru1 0.00 0.00 2.05; O2 -2.25 0.35 1.52; O3 -0.88 -1.80 1.58; O4 1.22 -0.60 3.09; O5 -0.14 1.82 1.91; Ru(s) 1.15 -0.65 -0.19; Ru(s) -0.16 1.72 -0.09; Ru(s) -1.55 -0.68 0.00; Ru(s) -2.81 1.61 0.01; Ru(s) -0.20 -2.91 -0.02; N(l) -0.29 -4.50 1.16; N(l) -4.23 2.35 1.19; N(l) -0.12 4.70 1.20"}}, "notes": ["On the clean face, the saddle's mode hardly changes the reacting Ru–O distance, so it's mainly another motion, such as a turn, a slide or an approach to the slab.", "Where a top lies below the reactants or the products, the barrier is only the rise to the higher of those."], "doubts": ["Some of these results are doubtful; see the notes after them."], "notes_on_the_results": {"doubts": ["In rev-vdW-DF2 2 of 5 starts of RuO4* didn't stay as they were. The lowest of those became RuO2* + 2 O*, 0.06 eV above the given state, which may be short-lived.", "In rev-vdW-DF2 3 of 5 starts of RuO4* on the clean face didn't stay as they were. The lowest of those became RuO2* + 2 O*, 0.89 eV below the given state, which may be short-lived.", "On PET-MAD 25 of 64 starts of RuO4* on the clean face broke up, so it may split as it lands. Its state is only the lowest that stayed whole.", "In RuO4* on the clean face one Ru–O bond is 2.38 Å, against another's 1.83, so that ligand has nearly left.", "In RuO4* on the clean face one Ru–O bond is 2.37 Å, against another's 1.83, so that ligand has nearly left."]}, "run_times": ["a search for a fragment's layers with the learned potential PET-MAD (104 atoms): 1,012 s on 16 vCPUs (AMD EPYC).", "anneals by molecular dynamics, and relaxations with a learned potential, and not DFT (80 atoms): 94 s on one shared H100.", "relaxations with a learned potential, and not DFT (80 atoms): 1 s on one shared H100.", "rev-vdW-DF2 relaxation of a slab in our DFT code, 5 runs (80 atoms): 38 to 83 s each on 16 vCPUs (AMD EPYC, Intel Xeon).", "rev-vdW-DF2 single point on a slab in our DFT code, with a search for lower electronic states, 3 runs (80 to 85 atoms): 19 to 274 s each on 16 vCPUs (AMD EPYC).", "a search for a fragment's poses with the learned potential PET-MAD (69 atoms): 310 s on 16 vCPUs (AMD EPYC).", "a search for a step's saddles with the learned potential PET-MAD, 2 runs (69 to 85 atoms): 569 to 649 s each on 16 vCPUs (AMD EPYC).", "a search for a fragment's poses among spectators with the learned potential PET-MAD (85 atoms): 474 s on 16 vCPUs (AMD EPYC).", "rev-vdW-DF2 search for a saddle and its ends in our DFT code, with the learned potential PET-MAD choosing the steps (85 atoms): 603 s on 16 vCPUs (AMD EPYC).", "r²SCAN+rVV10 single point on a slab in our DFT code, with a search for lower electronic states, 2 runs (80 to 85 atoms): 102 to 191 s each on 16 vCPUs (AMD EPYC).", "optB88-vdW single point on a slab in our DFT code, with a search for lower electronic states, 2 runs (80 to 85 atoms): 37 to 39 s each on 16 vCPUs (AMD EPYC).", "RPBE single point on a slab in our DFT code, with a search for lower electronic states, 2 runs (80 to 85 atoms): 26 to 40 s each on 16 vCPUs (AMD EPYC).", "rev-vdW-DF2 force constants of an adsorbate by finite differences in our DFT code (85 atoms): 330 s on 16 vCPUs (AMD EPYC)."]}